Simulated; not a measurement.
{"formula": "CsRb6Au2O", "space_group": "P1", "property": "relaxed structure and formation energy", "method": {"name": "r²SCAN", "program": "our DFT code", "known_error": "On alloys and other crystals with few anions or none in our tests, it missed measured formation enthalpies by 0.05 eV per atom and volumes by 1.5% on average. Its competing phases and elements may have used any of our builds. Put on one zero, their energies agreed within 0.13 meV per atom in nine of ten, but about one magnetic run in fifty ended in another state."}, "notes": ["A learned potential took the relaxation's first steps, and DFT finished it. No distortion of lower symmetry was looked for, except any that an order of spins or orbitals brings, so the crystal may be unstable against one.", "The values with spin–orbit coupling rest on a further run, with no atom moved. All the others leave it out. In our tests on six compounds, our DFT code and VASP differed by 0.01 eV per atom on average in the coupling's effect on the formation energy.", "The hull is built from a list of measured and predicted phases of these elements, in the same method. Most of those were relaxed by a learned potential and then loosely by DFT, which in a few left the potential's cell as it was.", "In our tests the cohesive energies of 22 transition metals missed by 0.4 eV per atom on average, and a compound carries its elements' errors in proportion.", "The states at the Fermi level are averaged over about 0.1 eV.", "A label such as Rb1 counts that element's sites, in the structure's order.", "The formation energy is relative to bcc Cs, bcc Rb, fcc Au and O₂ molecules.", "Our list of phases has no other structure of this formula, so none was compared."], "caution": "Some of these results are doubtful; see the notes after them.", "values": {"formation_energy_eV_per_atom": -0.441, "energy_above_hull_meV_per_atom": 38, "cohesive_energy_eV_per_atom": 1.93, "band_gap_eV": 0.0, "states_at_fermi_level_per_eV_per_atom": 0.44, "unenhanced_sommerfeld_coefficient_mJ_per_K2_per_mol_of_atoms": 1.05, "density_g_per_cm3": 3.48, "volume_Å3_per_atom": 50.35, "magnetic_order": "none", "formation_energy_with_spin_orbit_eV_per_atom": -0.42, "band_gap_with_spin_orbit_eV": 0.0, "states_at_fermi_level_with_spin_orbit_per_eV_per_atom": 0.47, "dimensions_of_bonding": 3, "is_polar": true, "nearest_neighbours_Å": {"Rb–O": 2.71, "Cs–Au": 3.5, "Rb–Au": 3.53}, "neighbours": {"Cs": "3 Au (1 at 3.50, 1 at 4.05 and 1 at 4.53 Å)", "Rb1, Rb2, Rb3, Rb5 and Rb6": "1 O at 2.71 to 2.80 Å and 2 Au at 3.53 to 3.66 Å", "Rb4": "1 O at 2.82 Å, 3 Au (1 at 3.55, 1 at 3.98 and 1 at 4.05 Å) and 4 Rb at 3.83 to 3.92 Å", "Au1": "1 Cs at 3.50 Å and 7 Rb at 3.53 to 4.05 Å", "Au2": "6 Rb at 3.54 to 3.66 Å and 2 Cs at 4.05 and 4.53 Å", "O": "6 Rb at 2.71 to 2.82 Å [ORb₆ octahedron, angles 84 to 94°]"}, "shortest_distances_of_other_pairs_Å": {"Rb–Rb": 3.66}, "lowest_mixture_of_other_formulas": [{"formula": "Rb9O2", "space_group": "P2_1/m", "share_of_atoms": 0.55, "formation_energy_eV_per_atom": -0.607, "structure_is_from": "the Materials Project"}, {"formula": "Cs2Rb3Au4", "space_group": "P2_1/c", "share_of_atoms": 0.45, "formation_energy_eV_per_atom": -0.323, "structure_is_from": "Alexandria"}], "energy_above_that_mixture_meV_per_atom": 38}, "structure": {"cell": {"a": 7.935, "b": 8.578, "c": 9.404, "alpha": 67.91, "beta": 65.08, "gamma": 63}, "sites": [["Cs", "1a", 0, 0, 0], ["Rb", "1a", 0.1178, 0.5883, 0.7168], ["Rb", "1a", 0.3976, 0.4879, 0.2924], ["Rb", "1a", 0.381, 0.9127, 0.3603], ["Rb", "1a", 0.5957, 0.1765, 0.6597], ["Rb", "1a", 0.6166, 0.5939, 0.7138], ["Rb", "1a", 0.8613, 0.4803, 0.2955], ["Au", "1a", 0.096, 0.2455, 0.6004], ["Au", "1a", 0.6436, 0.7911, 0.9836], ["O", "1a", 0.4901, 0.5462, 0.512]], "relaxed_in": "r²SCAN", "before_relaxation": {"source": "a calculated one from the Alexandria database", "space_group": "P1", "cell": {"a": 8.368, "b": 8.411, "c": 9.809, "alpha": 64.9, "beta": 64.84, "gamma": 60.26}, "sites": [["Cs", "1a", 0, 0, 0], ["Rb", "1a", 0.1273, 0.6518, 0.676], ["Rb", "1a", 0.3803, 0.4522, 0.2968], ["Rb", "1a", 0.4434, 0.8781, 0.2992], ["Rb", "1a", 0.5435, 0.1369, 0.6749], ["Rb", "1a", 0.646, 0.5498, 0.6771], ["Rb", "1a", 0.8697, 0.3897, 0.2962], ["Au", "1a", 0.133, 0.144, 0.5874], ["Au", "1a", 0.6724, 0.6899, 0.9651], ["O", "1a", 0.4994, 0.508, 0.493]]}}, "notes_on_the_results": {"notes": ["The crystal's relaxation moved far from the starting structure.", "No moments survive from a start with parallel spins."]}, "run_times": {"relaxation_and_ground_state": ["The learned potential PET-MAD, first guess at the structure, which DFT may not use (10 atoms): 20 s on 4 vCPUs (Intel Xeon).", "Our DFT code, r²SCAN single point (10 atoms, 3×3×3 k-mesh, spin-polarised): 2.0 min on 4 vCPUs (Intel Xeon).", "Our DFT code, r²SCAN single point, 2 runs (10 atoms, 80 k-points, light settings): 8 s and 46 s (spin-polarised) on 16 vCPUs (Intel Xeon).", "Our DFT code, r²SCAN relaxation, 3 runs (10 atoms): from 19 s (80 k-points, 2 steps) to 54 s (80 k-points, 10 steps) on 16 vCPUs (Intel Xeon), summing to 1.7 min.", "Our DFT code, r²SCAN single point with band energies (10 atoms, 90 k-points, bands at 244 k-points): 37 s on 16 vCPUs (Intel Xeon).", "Our DFT code, r²SCAN single point with density of states (10 atoms, 48 k-points, 384-point k-mesh for the density of states): 23 s on 16 vCPUs (Intel Xeon).", "Our DFT code, r²SCAN+SOC single point with density of states (10 atoms, 48 k-points, 384-point k-mesh for the density of states): 96 s on 16 vCPUs (Intel Xeon).", "Together these used 93 vCPU-minutes."]}}